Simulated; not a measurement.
{"formula": "MnCo2Ni5", "space_group": "Fmm2", "property": "plasma frequency and Fermi velocity", "method": {"name": "r²SCAN", "program": "The DFT code and BoltzTraP2 26.3.1", "known_error": "In our tests on 28 metals, its plasma frequencies missed the measured ones by 13% in the median and were mostly too high, most of all in the magnets Fe and FeSn, at 1.7 and 2.6 times the measured."}, "notes": ["BoltzTraP2 interpolated the bands from 381 irreducible k-points. The sums over the Fermi surface are at 300 K, without spin–orbit coupling. The plasma frequency is Drude's, unscreened. All electrons are taken to have one mean free path λ, which isn't calculated. Correlations that make electrons heavier are left out.", "These are the figures of the magnetic order that is given, and can change much with that order.", "The remaining notes are on the crystal's structure and ground state.", "r²SCAN puts the magnetic metals Cr, Fe and Co too low in energy beside many of their compounds, so one that has been made can seem unstable, most of all where that element is among its competing phases.", "r²SCAN can give a metal moments that are too large, or that the real one lacks, and can choose the wrong order."], "values": {"plasma_frequency_eV": 5.67, "rms_fermi_velocity_1e5_m_per_s": 4.37, "resistivity_times_mean_free_path_1e-16_ohm_m2": 9.85, "lowest_plasma_frequency_eV": 5.5, "highest_plasma_frequency_eV": 5.96, "resistivity_times_mean_free_path_along_best_axis_1e-16_ohm_m2": 7.81, "resistivity_times_mean_free_path_along_worst_axis_1e-16_ohm_m2": 11.5, "spin_polarisation_of_current_percent": 77}, "structure": {"cell": {"a": 4.951, "b": 8.158, "c": 8.679}, "sites": [["Mn", "4a", 0, 0, 0], ["Co", "8c", 0, 0.241, 0.3347], ["Ni", "4a", 0, 0, 0.5014], ["Ni", "8b", 0.25, 0.25, 0.085], ["Ni", "8d", 0.2475, 0, 0.7504]], "relaxed_in": "r²SCAN", "starting_structure": "a calculated one from the Alexandria database"}, "ground_state": {"method": "r²SCAN", "program": "dft", "energy_above_hull_meV_per_atom": 47, "magnetic_order": "ferromagnetic"}, "notes_on_the_results": {"notes": ["The plasma frequency is 5.96 eV along a, 5.52 along b and 5.50 along c, with a root mean square of 5.67.", "The resistivity times λ is 7.81 × 10⁻¹⁶ Ω m² along a, 11.2 along c and 11.5 along b, with a harmonic mean of 9.85.", "The mean plasma frequency is 5.34 eV for the majority spin and 1.91 eV for the minority spin, which add in squares. In these sums the two spins have 0.14 and 0.56 states per eV and atom, with root-mean-square velocities of 9.19 and 1.64 × 10⁵ m/s. With one relaxation time, the current's spin polarisation is 77%, in favour of the majority spin."]}, "run_times": {"this_property": ["r²SCAN single point with band energies, 3 runs (8 atoms, 960 k-points, spin-polarised): from 30 s (bands at 160 k-points) to 45 s (bands at 320 k-points) on 16 vCPUs (AMD EPYC), summing to 2.0 min.", "BoltzTraP2, band interpolation and Boltzmann transport, 2 runs (8 atoms, 13 bands): 29 s (381 irreducible k-points) and 34 s (160 irreducible k-points) on 4 vCPUs (AMD EPYC).", "Together these used 36 vCPU-minutes."]}}